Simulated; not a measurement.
{"material": "amorphous Fe₆₀Co₂₇Ta₇B₆", "nominal_atomic_percent": {"B": 6.0, "Co": 27.0, "Fe": 60.0, "Ta": 7.0}, "how_its_cells_were_made": "The learned potential PET-OMat-S 1.0 cooled 4 melts of about 100 atoms (starting temperature 2600 to 2900 K) at 72 to 80 K/ps, with its pressure corrected to DFT's, to 45% of their starting temperature, and then to 300 K in a few ps. VASP, in r²SCAN at one k-point, with collinear spin from a ferromagnetic start, then relaxed each glass's atoms and volume at 0 K. So fast a quench leaves more disorder than a real glass has, and the composition may really crystallise or unmix.", "cell": "Number 3 of 4. One cell's values scatter about the glass's.", "atoms_in_the_cell": {"B": 6, "Co": 27, "Fe": 60, "Ta": 7}, "structure": {"method": "A learned potential's quench, relaxed in r²SCAN by VASP.", "cubic_cell_side_angstrom": 10.561, "positions_angstrom": {"B": [[7.87, 3.41, 4.8], [8.27, 8.58, 5.56], [8.94, 2.42, 10.0], [6.44, 8.43, 2.03], [5.2, 1.39, 10.32], [4.74, 8.19, 1.98]], "Co": [[2.28, 2.35, 10.24], [10.41, 0.88, 9.89], [9.35, 6.76, 5.58], [1.72, 9.44, 8.85], [10.51, 6.77, 3.56], [8.27, 3.7, 2.73], [4.39, 3.55, 10.32], [5.83, 6.69, 3.06], [8.2, 6.67, 9.7], [7.58, 0.8, 10.46], [7.42, 10.37, 2.17], [6.72, 7.47, 5.44], [3.42, 8.15, 0.5], [0.63, 2.61, 6.33], [5.31, 9.05, 6.5], [1.54, 5.59, 8.17], [10.01, 9.36, 5.34], [2.8, 3.64, 8.0], [8.66, 8.11, 7.45], [10.24, 5.56, 10.29], [1.97, 5.68, 3.74], [8.26, 9.75, 9.12], [0.19, 3.1, 0.62], [7.29, 10.15, 4.69], [3.36, 1.83, 3.82], [7.75, 8.61, 0.48], [3.32, 5.33, 6.32]], "Fe": [[5.43, 10.02, 0.78], [1.7, 1.2, 8.28], [1.36, 9.17, 0.65], [1.57, 7.23, 9.67], [5.9, 0.1, 8.71], [0.48, 7.91, 7.26], [5.16, 6.76, 7.2], [2.9, 7.77, 7.1], [7.95, 6.2, 1.52], [9.61, 9.91, 1.06], [8.48, 1.59, 8.14], [3.37, 10.05, 2.3], [5.2, 0.8, 5.74], [4.01, 1.84, 1.51], [5.37, 4.25, 7.87], [7.71, 1.64, 3.65], [8.93, 4.09, 6.49], [0.74, 9.01, 2.94], [3.38, 9.71, 4.94], [3.83, 5.78, 1.42], [6.79, 2.55, 6.63], [8.37, 4.11, 0.47], [10.07, 10.32, 7.74], [5.73, 7.28, 0.37], [2.76, 1.52, 6.12], [6.57, 2.68, 9.41], [3.63, 10.3, 7.5], [1.96, 4.67, 10.39], [10.37, 4.89, 2.07], [9.61, 0.19, 3.35], [8.0, 5.65, 3.93], [0.23, 2.5, 3.25], [4.27, 8.62, 9.02], [7.39, 5.98, 7.38], [4.19, 7.1, 4.96], [1.56, 7.85, 5.06], [2.01, 3.52, 4.79], [6.3, 5.23, 9.87], [6.55, 8.12, 8.65], [2.29, 3.71, 2.08], [7.51, 10.18, 6.91], [5.77, 2.87, 3.91], [4.02, 4.61, 3.7], [3.02, 7.75, 3.04], [6.46, 2.06, 1.46], [4.33, 1.94, 8.29], [8.25, 4.17, 8.7], [1.48, 10.01, 6.43], [10.06, 8.37, 9.49], [10.01, 7.5, 1.17], [9.09, 1.74, 1.51], [4.32, 3.19, 5.91], [3.35, 0.2, 10.11], [5.4, 8.98, 3.83], [5.38, 0.67, 3.22], [1.59, 6.52, 1.48], [0.8, 5.47, 6.0], [9.98, 4.33, 4.43], [9.81, 5.97, 7.98], [1.31, 0.52, 4.31]], "Ta": [[8.39, 8.26, 3.25], [0.14, 3.36, 8.65], [6.07, 4.99, 5.3], [3.87, 5.99, 9.22], [1.34, 0.95, 1.65], [9.24, 1.42, 5.63], [5.94, 4.5, 1.85]]}}, "density": {"method": "The volume that VASP's r²SCAN gave after the learned potential's quench.", "known_error": "Against 31 measured amorphous metals it was 3% high on average, and its root-mean-square error in a change was 9%.", "g_per_cm3": 8.84}}